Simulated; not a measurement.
{"formula": "InSbS2", "space_group": "R-3m", "property": "band gap", "method": {"name": "HSE06, without phonons or spin–orbit coupling, but for the values that name the coupling", "program": "dft", "known_error": "In our tests HSE06 closed several narrow gaps, of up to 0.3 eV, and an optical one of 0.75 eV. A zero can also be false where the real crystal has a lower symmetry."}, "notes": ["The calculation keeps the crystal's symmetry, so it could miss a gap that needs orbitals or charges to order, or atoms to pair."], "values": {"band_gap_eV": 0.0, "band_gap_with_spin_orbit_eV": 0.0}, "structure": {"cell": {"a": 3.701, "c": 24.877}, "sites": [["In", "3a", 0, 0, 0], ["Sb", "3b", 0, 0, 0.5], ["S", "6c", 0, 0, 0.3926]], "relaxed_in": "r²SCAN+rVV10", "starting_structure": "a calculated one from the Alexandria database"}, "ground_state": {"method": "r²SCAN+rVV10", "program": "dft", "energy_above_hull_meV_per_atom": 107, "band_gap_eV": 0.0, "band_gap_with_spin_orbit_eV": 0.0, "magnetic_order": "none"}, "notes_on_the_results": {"notes": ["When HSE06 is made self-consistent with spin–orbit coupling, there is still no gap."]}, "run_times": {"this_property": ["HSE06 single point with band energies (4 atoms, 200 k-points, bands at 3 k-points): 26 s on 16 vCPUs (AMD EPYC).", "r²SCAN+SOC single point with band energies (4 atoms, 338 k-points, with a search for the band edges over many further k-points): 7 s on 16 vCPUs (AMD EPYC).", "HSE06+SOC single point with band energies (4 atoms, 200 k-points, bands at 2 k-points): 83 s on 16 vCPUs (AMD EPYC).", "r²SCAN single point, 2 runs (4 atoms): 4 s (100 k-points) and 12 s (2,700 k-points) on 4 vCPUs (AMD EPYC).", "r²SCAN single point with band energies (4 atoms, 512 k-points, bands at 267 k-points): 12 s on 4 vCPUs (AMD EPYC).", "Together these used 33 vCPU-minutes."]}}